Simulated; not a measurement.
{"formula": "Ti3VN4", "space_group": "Cmmm", "property": "magnetocrystalline anisotropy and orbital moments", "method": {"name": "r²SCAN with spin–orbit coupling, in the projected form, by second variation, summed by tetrahedra", "program": "dft", "known_error": "On 20 ferromagnetic metals in our tests, given their measured structures and orders, it had the measured easy direction for 16 and the anisotropy constant within a factor of two for 10, but another order can reverse its sign. r²SCAN has no unique form for spins that can tilt. On 60 random magnets with small cells, in the DFT code but with smearing, older PAW data and coarser k-meshes, the spin–orbit part in its multicollinear form, which we trust less, differed from the projected form's by a median of 21%, and had the other sign for 6. In the projected form, second variation came within 10% of self-consistent runs for 56 of the 58 of those that had both."}, "notes": ["The anisotropy is for 0 K, and includes the dipolar energy. We haven't tested the orbital moments against measurements.", "An element's sites are numbered as they come in the structure.", "The remaining notes are on the crystal's structure and ground state.", "r²SCAN can give a metal moments that are too large, or that the real one lacks, and can choose the wrong order."], "structure": {"cell": {"a": 5.97, "b": 8.435, "c": 2.982}, "sites": [["Ti", "2a", 0, 0, 0], ["Ti", "4f", 0.25, 0.25, 0.5], ["V", "2b", 0.5, 0, 0], ["N", "4h", 0.2469, 0, 0.5], ["N", "4i", 0, 0.2493, 0]], "relaxed_in": "r²SCAN", "starting_structure": "a calculated one from the Alexandria database"}, "values": {"anisotropy_constant_MJ_per_m3": 0.0042, "anisotropy_energy_meV_per_magnetic_atom": 0.002, "easy_axis": "b", "hard_axis": "c", "direction_is_clear_of_the_k_point_error": true, "orbital_moments_μB": {"spins along b": {"Ti1": -0.003, "V": -0.02}, "spins along a": {"Ti1": -0.004, "V": -0.019}}}, "ground_state": {"method": "r²SCAN", "program": "dft", "energy_above_hull_meV_per_atom": 10, "magnetic_order": "antiferromagnetic"}, "notes_on_the_results": {"notes": ["In the calculated order, spins are opposed in all of the V–V pairs at 2.98 Å. The real crystal's pattern can be another.", "Spin–orbit coupling is added to the collinear state by second variation. In r²SCAN the spin moments within atomic spheres are Ti1 ±0.25, V ±1.45 μB.", "The easiest direction is b. Spins along a cost 0.0020 meV per magnetic atom more, and along c, the hardest, 0.0175. The barrier between the first two is K = 0.0042 MJ/m³, to within about 0.0016 from the k-points and how they are summed.", "In meV per magnetic atom, the energy along a less that along b is made of +0.0075 from spin–orbit coupling in second variation with smearing, +0.0006 from removing the smearing and −0.0061 from the dipolar fields between the atoms (without a sample's shape). Half the change in each element's spin–orbit energy is Ti −0.0004, V +0.0077, N +0.0002. That splits what two elements cause together equally between them, and would add up to the first part if second order were exact.", "Orbital moments are means over a site's atoms, projected on orthogonalised (Löwdin) atomic orbitals, in second variation, and positive where parallel to the atom's spin.", "The dipolar part is summed over the spin density of the run without spin–orbit coupling. It leaves out each atom's field on itself, taking an atom to be all the points that lie nearest to it. With touching spheres as the atoms, it would be −0.0058 meV per magnetic atom, in place of −0.0061.", "In its projected form, r²SCAN sees the spin density only along the direction that is being tested, so a tilt of the spins away from that direction has no exchange field.", "The finest k-mesh has 2,744 points. The directions' energies are summed on it by tetrahedra, which have no smearing but converge more slowly with the k-mesh. The density, the spin and orbital moments and the elements' shares have a Gaussian smearing of 0.1 eV. The PAW data and the cutoff, of 561 eV, are the defaults of the DFT code."]}, "run_times": {"this_property": ["r²SCAN single point (16 atoms, 7×7×7 k-mesh, spin-polarised): 38 s on 4 vCPUs (Intel Xeon).", "NumPy and SciPy, dipolar sum over the spin density: 11 s on 4 vCPUs (Intel Xeon).", "r²SCAN single point with force-theorem magnetic anisotropy, continued from the converged state (16 atoms, 7×7×7 k-mesh, 14×14×14 k-mesh for the non-self-consistent bands, spin-polarised): 7.8 min on 4 vCPUs (Intel Xeon).", "Together these used 34 vCPU-minutes."]}}